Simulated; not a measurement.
{"formula": "Y3Mn4Ge4", "space_group": "Immm", "property": "plasma frequency and Fermi velocity", "method": {"name": "r²SCAN", "program": "The DFT code and BoltzTraP2 26.3.1", "known_error": "In our tests on 28 metals, its plasma frequencies missed the measured ones by 13% in the median and were mostly too high, most of all in the magnets Fe and FeSn, at 1.7 and 2.6 times the measured."}, "notes": ["BoltzTraP2 interpolated the bands from 171 irreducible k-points. The sums over the Fermi surface are at 300 K, without spin–orbit coupling. The plasma frequency is Drude's, unscreened. All electrons are taken to have one mean free path λ, which isn't calculated. Correlations that make electrons heavier are left out.", "These are the figures of the magnetic order that is given, and can change much with that order.", "The remaining notes are on the crystal's structure and ground state.", "r²SCAN can give a metal moments that are too large, or that the real one lacks, and can choose the wrong order.", "r²SCAN's large moments on Mn made several metals' volumes over 5% too large in our tests."], "structure": {"cell": {"a": 4.21, "b": 7.116, "c": 13.907}, "sites": [["Y", "2a", 0, 0, 0], ["Y", "4j", 0.5, 0, 0.3767], ["Mn", "8l", 0, 0.3093, 0.3254], ["Ge", "4h", 0, 0.1908, 0.5], ["Ge", "4i", 0, 0, 0.2196]], "relaxed_in": "r²SCAN", "starting_structure": "a calculated one from the Alexandria database"}, "values": {"plasma_frequency_eV": 1.67, "rms_fermi_velocity_1e5_m_per_s": 1.85, "resistivity_times_mean_free_path_1e-16_ohm_m2": 35.0, "lowest_plasma_frequency_eV": 1.5, "highest_plasma_frequency_eV": 1.78, "resistivity_times_mean_free_path_along_best_axis_1e-16_ohm_m2": 32.3, "resistivity_times_mean_free_path_along_worst_axis_1e-16_ohm_m2": 39.4}, "ground_state": {"method": "r²SCAN", "program": "dft", "energy_above_hull_meV_per_atom": 0, "magnetic_order": "antiferromagnetic"}, "notes_on_the_results": {"notes": ["The plasma frequency is 1.78 eV along b, 1.73 along c and 1.50 along a, with a root mean square of 1.67. On their own k-mesh, these sums have 0.60 states per eV and atom at the Fermi level.", "The resistivity times λ is 32.3 × 10⁻¹⁶ Ω m² along b, 34.0 along c and 39.4 along a, with a harmonic mean of 35.0."]}, "run_times": {"this_property": ["r²SCAN single point with band energies, 3 runs (11 atoms, 432 k-points, spin-polarised): from 18 s (bands at 77 k-points) to 39 s (bands at 320 k-points) on 16 vCPUs (AMD EPYC), summing to 80 s.", "BoltzTraP2, band interpolation and Boltzmann transport, 2 runs (11 atoms, 8 bands): 4 s (77 irreducible k-points) and 4 s (171 irreducible k-points) on 4 vCPUs (AMD EPYC).", "Together these used 22 vCPU-minutes."]}}